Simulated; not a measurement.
{"formula": "Y3VPt12", "space_group": "P4/mmm", "property": "relaxed structure and formation energy", "method": {"name": "r²SCAN", "program": "our DFT code", "known_error": "On magnetic metals in our tests, it missed measured formation enthalpies by 0.08 eV per atom and volumes by 2% on average. Its competing phases and elements may have used any of our builds. Put on one zero, their energies agreed within 0.13 meV per atom in nine of ten, but about one magnetic run in fifty ended in another state."}, "notes": ["A learned potential took the relaxation's first steps, and DFT finished it. No distortion of lower symmetry was looked for, except any that an order of spins or orbitals brings, so the crystal may be unstable against one.", "The values with spin–orbit coupling rest on a further run, with no atom moved and the spins started along c. All the others leave it out. In our tests on six compounds, our DFT code and VASP differed by 0.01 eV per atom on average in the coupling's effect on the formation energy.", "The hull is built from a list of measured and predicted phases of these elements, in the same method. Most of those were relaxed by a learned potential and then loosely by DFT, which in a few left the potential's cell as it was.", "In our tests the cohesive energies of 22 transition metals missed by 0.4 eV per atom on average, and a compound carries its elements' errors in proportion.", "The states at the Fermi level are averaged over about 0.1 eV.", "A label such as Y1 counts that element's sites, in the structure's order.", "The formation energy is relative to hcp Y (ferromagnetic in r²SCAN, unlike the real metal; the moments lower that metal by about 40 meV per Y atom), bcc V and fcc Pt.", "Our list of phases has no other structure of this formula, so none was compared.", "r²SCAN can give a metal moments that are too large, or that the real one lacks, and can choose the wrong order."], "caution": "Some of these results are doubtful; see the notes after them.", "values": {"formation_energy_eV_per_atom": -0.913, "energy_above_hull_meV_per_atom": 11, "cohesive_energy_eV_per_atom": 6.24, "band_gap_eV": 0.0, "states_at_fermi_level_per_eV_per_atom": 0.69, "unenhanced_sommerfeld_coefficient_mJ_per_K2_per_mol_of_atoms": 1.62, "density_g_per_cm3": 16.65, "volume_Å3_per_atom": 16.57, "magnetic_order": "ferromagnetic", "kind_of_order_is_decided_in_this_method": false, "net_moment_μB_per_formula_unit": 0.86, "formation_energy_with_spin_orbit_eV_per_atom": -0.877, "band_gap_with_spin_orbit_eV": 0.0, "states_at_fermi_level_with_spin_orbit_per_eV_per_atom": 0.68, "dimensions_of_bonding": 3, "is_polar": false, "nearest_neighbours_Å": {"Pt–Pt": 2.73, "V–Pt": 2.73, "Y–Pt": 2.86}, "neighbours": {"Y1 and Y2": "12 Pt at 2.86 to 2.95 Å [cuboctahedron]", "V": "12 Pt (8 at 2.73 and 4 at 2.86 Å) [cuboctahedron]", "Pt1 and Pt3": "4 Y at 2.86 Å and 8 Pt at 2.90 to 2.91 Å [cuboctahedron]", "Pt2": "8 Pt at 2.73 Å and 4 V at 2.86 Å [cuboctahedron]", "Pt4": "8 Pt (4 at 2.86, 2 at 2.90 and 2 at 2.91 Å) and 4 Y (2 at 2.88 and 2 at 2.90 Å) [cuboctahedron]", "Pt5": "2 V at 2.73 Å, 8 Pt (2 at 2.73, 4 at 2.86 and 2 at 2.91 Å) and 2 Y at 2.95 Å [cuboctahedron]"}, "shortest_distances_of_other_pairs_Å": {"Y–V": 3.98}, "lowest_mixture_of_other_formulas": [{"formula": "YPt3", "space_group": "Pm-3m", "share_of_atoms": 0.75, "formation_energy_eV_per_atom": -1.057, "structure_is_from": "the Materials Project"}, {"formula": "VPt3", "space_group": "Pm-3m", "share_of_atoms": 0.25, "formation_energy_eV_per_atom": -0.524, "structure_is_from": "the Materials Project"}], "energy_above_that_mixture_meV_per_atom": 11}, "structure": {"cell": {"a": 4.043, "c": 16.22}, "sites": [["Y", "1a", 0, 0, 0], ["Y", "2g", 0, 0, 0.2546], ["V", "1b", 0, 0, 0.5], ["Pt", "1c", 0.5, 0.5, 0], ["Pt", "1d", 0.5, 0.5, 0.5], ["Pt", "2h", 0.5, 0.5, 0.2578], ["Pt", "4i", 0, 0.5, 0.1284], ["Pt", "4i", 0, 0.5, 0.3871]], "relaxed_in": "r²SCAN", "before_relaxation": {"source": "a calculated one from the Alexandria database", "space_group": "P4/mmm", "cell": {"a": 4.072, "c": 16.319}, "sites": [["Y", "1a", 0, 0, 0], ["Y", "2g", 0, 0, 0.254], ["V", "1b", 0, 0, 0.5], ["Pt", "1c", 0.5, 0.5, 0], ["Pt", "1d", 0.5, 0.5, 0.5], ["Pt", "2h", 0.5, 0.5, 0.2584], ["Pt", "4i", 0, 0.5, 0.1283], ["Pt", "4i", 0, 0.5, 0.3882]]}}, "notes_on_the_results": {"notes": ["The magnetic order is undecided, since the lowest states are too close to rank with confidence."]}, "run_times": {"relaxation_and_ground_state": ["The learned potential PET-OMat, first guess at the structure, which DFT may not use (16 atoms): 9 s on 4 vCPUs (AMD EPYC).", "Our DFT code, r²SCAN single point, 2 runs (16 atoms): 9 s (196 k-points, light settings) and 12 s (32 k-points, spin-polarised) on 4 vCPUs (AMD EPYC).", "Our DFT code, r²SCAN single point, 12 runs (spin-polarised): from 9 s (16 atoms, 200 k-points, light settings) to 2.1 min (64 atoms, 64 k-points, light settings) on 16 vCPUs, summing to 9.8 min.", "Our DFT code, r²SCAN relaxation, 4 runs (spin-polarised): from 27 s (16 atoms, 243 k-points, 5 steps) to 80 s (16 atoms, 784 k-points, 4 steps) on 16 vCPUs, summing to 4.0 min.", "Our DFT code, r²SCAN single point with band energies (16 atoms, 784 k-points, bands at 103 k-points, spin-polarised): 57 s on 16 vCPUs (AMD EPYC).", "Our DFT code, r²SCAN single point with density of states (16 atoms, 98 k-points, 784-point k-mesh for the density of states, spin-polarised): 24 s on 16 vCPUs (AMD EPYC).", "Our DFT code, r²SCAN+SOC single point with density of states (16 atoms, 98 k-points, 784-point k-mesh for the density of states): 74 s on 16 vCPUs (AMD EPYC).", "Together these used 4.4 vCPU-hours."]}}